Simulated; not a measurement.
{"formula": "SBr3Cl", "space_group": "Pmn2_1", "property": "band gap", "method": {"name": "HSE06, without phonons or spin–orbit coupling, but for the values that name the coupling", "program": "dft", "known_error": "In our tests on 150 semiconductors to which it gave 1 to 4 eV, HSE06 missed the measured gap by 0.3 eV on average, and was up to about 1 eV too narrow in ionic ones."}, "notes": ["HSE06's band edges were sought on its k-mesh, at points where the ground state's bands lie at or near their edges, and where its own levels pointed to a narrower gap. So a place that symmetry doesn't fix is usually taken from those bands, and is only rough.", "In our tests on 16 gaps under 4 eV, HSE06 with the coupling was 0.2 eV narrower than measured on average, and it can be 1 eV narrower in an ionic crystal.", "Coordinates of k are in the reciprocal axes of the conventional cell."], "caution": "The crystal's structure or ground state is in some doubt; see the notes after the results.", "values": {"band_gap_eV": 2.92, "gap_type": "indirect", "valence_top_at": "zone-boundary point k = (0.5, 0, 0.5)", "conduction_bottom_at": "near k = (0.44, 0.42, 0)", "least_direct_gap_eV": 3.22, "least_direct_gap_at": "near k = (0.44, 0.5, 0)", "band_gap_with_spin_orbit_eV": 2.85}, "structure": {"cell": {"a": 7.741, "b": 8.243, "c": 4.969}, "sites": [["S", "2a", 0, 0.1843, 0], ["Br", "2a", 0, 0.8066, 0.1499], ["Br", "4b", 0.2317, 0.1928, 0.2952], ["Cl", "2a", 0, 0.4131, 0.8559]], "relaxed_in": "r²SCAN+rVV10", "starting_structure": "a calculated one from the Alexandria database"}, "ground_state": {"method": "r²SCAN+rVV10", "program": "dft", "energy_above_hull_meV_per_atom": 16, "band_gap_eV": 2.26, "magnetic_order": "none"}, "notes_on_the_results": {"notes": ["The gap with spin–orbit coupling is HSE06's, less the 0.07 eV that the coupling takes from the gap in r²SCAN on this structure.", "The remaining notes are on the crystal's structure and ground state.", "The crystal's relaxation moved far from the starting structure.", "Another structure of this formula, one from Alexandria in space group Ama2, lies 15 meV per atom below the crystal."]}, "run_times": {"this_property": ["HSE06 single point with band energies (10 atoms, 45 k-points, bands at 11 k-points): 57 s on 16 vCPUs (Intel Xeon).", "r²SCAN single point, 2 runs (10 atoms): 12 s (45 k-points) and 16 s (128 k-points) on 4 vCPUs (Intel Xeon).", "r²SCAN single point with band energies, 4 runs (10 atoms, 45 k-points): from 13 s (bands at 16 k-points) to 31 s (bands at 64 k-points) on 4 vCPUs (Intel Xeon), summing to 79 s.", "r²SCAN+SOC single point with band energies (10 atoms, 45 k-points, with a search for the band edges over many further k-points): 27 s on 16 vCPUs (Intel Xeon).", "Together these used 30 vCPU-minutes.", "Of these, the runs added for a study of the band edges with spin–orbit coupling (methods run: r²SCAN, r²SCAN+SOC) used 14 vCPU-minutes.", "A calculation may also rest on runs that weren't added for it."]}}